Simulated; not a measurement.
{"formula": "InTiS2", "space_group": "C2/m", "property": "optical response and colour of a metal", "method": {"name": "r²SCAN", "program": "dft", "known_error": "In our tests on 21 metals, its reflectance near 633 nm missed the measured one by 4 percentage points in the median, but by 19 to 28 in copper, TiN and AuAl₂, and in an earlier test by 38 in VN."}, "notes": ["The spectrum is that of independent particles, without local fields or spin–orbit coupling. The free electrons' damping isn't calculated, but taken as 0.1 eV. The transitions between bands are smeared by 0.1 eV, and their lifetimes, which would smooth peaks and dips, are left out.", "A reflectance is a flat surface's at normal incidence, and the colour is that of its mirror reflection in daylight. They and ε are means over polarisations. The film is free-standing and has that mean ε, and the sunlight is AM1.5G. The sphere is far smaller than the wavelength, and a value for a range is a mean over photon energy.", "The lowest plasmon is taken as the first energy at which ε₁ rises through zero with an ε₂ under 2, or under 5 if that zero is sharp. The strongest peak of energy loss can lie far higher."], "caution": "The crystal's structure or ground state is in some doubt; see the notes after the results.", "structure": {"cell": {"a": 5.887, "b": 3.416, "c": 8.436, "beta": 101.93}, "sites": [["In", "2a", 0, 0, 0], ["Ti", "2c", 0, 0, 0.5], ["S", "4i", 0.3847, 0, 0.6742]], "relaxed_in": "r²SCAN", "starting_structure": "a calculated one from the Alexandria database"}, "values": {"unscreened_plasma_energy_of_free_electrons_eV": 4.06, "least_unscreened_plasma_energy_over_polarisations_eV": 1.93, "polarisation_of_plasmon_and_onset": "in the direction in which the crystal conducts best", "lowest_plasmon_eV": 7.67, "interband_onset_eV": null, "reflectance_percent": {"450 nm": 39, "550 nm": 44, "633 nm": 44, "650 nm": 44}, "permittivity_at_633_nm": {"ε1": 2.1, "ε2": 11}, "interband_ε2": {"0.5 eV": 18, "0.75 eV": 25, "1 eV": 17, "1.25 eV": 15, "1.5 eV": 9.5, "2 eV": 11, "3 eV": 6.7, "5 eV": 8.5}, "colour_CIELAB": {"L*": 72, "a*": -1, "b*": 5, "C*": 5}, "sunlight_absorbed_by_an_opaque_piece_percent": 52, "daylight_through_a_10_nm_film_percent": 42, "width_of_hyperbolic_range_eV": 0.04, "absorption_of_a_small_sphere_in_water_um2_per_um3": {"400 to 700 nm": 21, "700 to 1350 nm": 6.9}, "mean_interband_ε2_from_800_to_2500_nm": 17}, "ground_state": {"method": "r²SCAN", "program": "dft", "energy_above_hull_meV_per_atom": 43, "magnetic_order": "none"}, "notes_on_the_results": {"notes": ["The free electrons' plasma energy is 4.06 eV (5.1 along a, 4.4 along b and 1.9 perpendicular to the ab plane). The plasmon is given for light polarised in the direction in which the crystal conducts best. That polarisation's ε₁ first rises through zero at 3.11 eV, but with an ε₂ of 4.5 that is too damped to count as a plasmon. With such a loss a zero counts only if its width is under a fifth of its energy, and this one's width is 1.18 eV. The lowest zero that is sharp, or has little loss, is the plasmon at 7.67 eV.", "Up to 8 eV, the mean ε₂ of the transitions between bands has local peaks of 25 at 0.8 eV and 12 at 4.6 eV. For light polarised in the direction in which the crystal conducts best, the ε₂ of the transitions between bands is already over 1 at 0.3 eV, the lowest energy that is looked at, so no onset is given. A clear window, in which it stays under 1 just above the plasmon, is looked for only where the plasmon lies under 5 eV.", "At 633 nm, by axis, ε is −5.5 + 12i at 3° from a, 3.6 + 12i along b and 8.1 + 8.1i nearly perpendicular to the ab plane. Depending on the polarisation, the reflectance runs from 33 to 57%, a contrast of 24 points.", "Between 0.5 and 5 eV, a small sphere of it in water absorbs with its most prominent peak at 3.04 eV, where its cross-section for each volume is 32 μm² per μm³ and ε is −0.49 + 4.9i for the polarisation that absorbs most. By 5 eV that cross-section has risen further, to 66. The sphere's plasmon needs ε₁ near −3.5 and a small ε₂.", "From 0.47 eV to 3.11 eV, ε₁ is negative for one polarisation and positive for another, and that is the widest of several such stretches. But to count as hyperbolic it has to be larger in size than ε₂ in both, and no such range is 0.05 eV wide. Within that stretch it comes nearest at 1.03 eV, where ε is −25 + 23i at 4° from a and 6.2 + 5.7i nearly perpendicular to the ab plane.", "The remaining notes are on the crystal's structure and ground state.", "Another structure of this formula, one from Alexandria in space group R-3m, lies 24 meV per atom below the crystal."]}, "run_times": {"this_property": ["r²SCAN single point with independent-particle optics (4 atoms, 784 k-points, 50 bands, k·p interpolation between the k-points): 38 s on 4 vCPUs (AMD EPYC)."]}}